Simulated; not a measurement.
{"series": "Capture at the levels of v_Al in θ-Al₂O₃", "what_changes": "the charge", "about": "These values are gathered from the members' own records, and the series may have further members that aren't given here. A pair of members is compared in the methods that have both. The methods disagree on it if two put it in opposite orders, each by more than any stated margin, and it's otherwise too close to tell if one is within that margin. Signs are counted likewise. A percentage is null where the mean size is within the margin. Agreement between methods doesn't show that they're right.", "quantities": [{"quantity": "the level above the valence band, in eV", "methods_and_checks": ["DFT, in supercells of 120 to 224 sites, with the screened hybrid HSE06, r²SCAN with 1/ε∞ of exact exchange (DD-r²SCAN), the middle-range hybrid HISS and plain r²SCAN. Each has its own band edges and its own curves, along the line between the two charges' minima. A small v is a vacancy. HSE06's levels passed their lab check, missing 55 measured ones, mostly in Si, Ge and GaN, by 0.13 eV on average (10% of the gap), while HISS's and r²SCAN's failed it. HSE06's differences within a host missed by 0.14 eV, nearly their own mean size, its only three in oxides were about 0.4 eV too shallow, and no gate oxide or silicon nitride was checked."], "members": [{"member": "(+2/+1)", "note": "It lies on site 1 of Al's 2 kinds (4 O at a mean 1.77 Å in the crystal). Its own record has further notes. The search for starts, in HSE06 or r²SCAN, met a state well under its own lowest v_Al(+2), at this charge or another, in which the host had rearranged further or another defect had formed. That state wasn't taken as a start.", "HSE06": 0.1, "DD-r²SCAN": 1.15, "HISS": 0.54}, {"member": "(+1/0)", "note": "It lies on site 1 of Al's 2 kinds (4 O at a mean 1.77 Å in the crystal). Its own record has further notes. It's outside the gap in r²SCAN.", "HSE06": 0.86, "DD-r²SCAN": 1.69, "HISS": 1.5, "r²SCAN": -0.38}, {"member": "(0/-1)", "note": "It lies on site 1 of Al's 2 kinds (4 O at a mean 1.77 Å in the crystal). Its own record has further notes.", "HSE06": 1.18, "DD-r²SCAN": 2.25, "HISS": 1.65, "r²SCAN": 0.46}, {"member": "(-2/-3)", "note": "It lies on site 1 of Al's 2 kinds (4 O at a mean 1.77 Å in the crystal). Its own record has further notes.", "HSE06": 2.41, "DD-r²SCAN": 3.69, "HISS": 3.09, "r²SCAN": 1.58}], "agreement": {"margin": 0.03, "all methods": {"on_each_pair's_order": {"agree": 6, "disagree": 0}}, "DD-r²SCAN against HSE06": {"on_each_member's_sign": {"agree": 4, "disagree": 0}, "on_each_pair's_order": {"agree": 6, "disagree": 0}, "mean_difference": 1.06, "mean_absolute_difference_as_percent_of_the_mean_size": 93.0, "mean_absolute_difference_in_changes_between_members_as_percent_of_their_mean_size": 18.9}, "HISS against HSE06": {"on_each_member's_sign": {"agree": 4, "disagree": 0}, "on_each_pair's_order": {"agree": 6, "disagree": 0}, "mean_difference": 0.557, "mean_absolute_difference_as_percent_of_the_mean_size": 49.0, "mean_absolute_difference_in_changes_between_members_as_percent_of_their_mean_size": 12.3}, "r²SCAN against HSE06": {"on_each_pair's_order": {"disagree": 0}, "mean_difference": -0.93, "mean_absolute_difference_as_percent_of_the_mean_size": 62.7, "mean_absolute_difference_in_changes_between_members_as_percent_of_their_mean_size": 33.5}}}, {"quantity": "the mean of the two charges' relaxation energies, in eV", "methods_and_checks": ["DFT, in supercells of 120 to 224 sites, with the screened hybrid HSE06, r²SCAN with 1/ε∞ of exact exchange (DD-r²SCAN), the middle-range hybrid HISS and plain r²SCAN. Each has its own band edges and its own curves, along the line between the two charges' minima. A small v is a vacancy. These missed their lab check: 20 in HSE06, mostly in GaN, were too large by 0.17 eV on average (53% of their mean), as an offset and not a factor, though changes within a host were good to 28%."], "members": [{"member": "(+2/+1)", "note": "It lies on site 1 of Al's 2 kinds (4 O at a mean 1.77 Å in the crystal). Its own record has further notes. HSE06's and HISS's rest on an extended curve.", "HSE06": 1.46, "DD-r²SCAN": 1.64, "HISS": 1.66}, {"member": "(+1/0)", "note": "It lies on site 1 of Al's 2 kinds (4 O at a mean 1.77 Å in the crystal). Its own record has further notes. HSE06's, DD-r²SCAN's and HISS's rest on an extended curve."}, {"member": "(0/-1)", "note": "It lies on site 1 of Al's 2 kinds (4 O at a mean 1.77 Å in the crystal). Its own record has further notes. HSE06's and r²SCAN's rest on an extended curve.", "HSE06": 1.37, "DD-r²SCAN": 1.64, "HISS": 1.64, "r²SCAN": 0.94}, {"member": "(-2/-3)", "note": "It lies on site 1 of Al's 2 kinds (4 O at a mean 1.77 Å in the crystal). Its own record has further notes.", "HSE06": 1.44, "DD-r²SCAN": 1.59, "HISS": 1.6, "r²SCAN": 1.15}]}, {"quantity": "the classical barrier to capturing an electron, in eV, where the level is in the gap and the curves give one under 2.5", "methods_and_checks": ["DFT, in supercells of 120 to 224 sites, with the screened hybrid HSE06, r²SCAN with 1/ε∞ of exact exchange (DD-r²SCAN), the middle-range hybrid HISS and plain r²SCAN. Each has its own band edges and its own curves, along the line between the two charges' minima. A small v is a vacancy. These missed their lab check: half of 16 in HSE06 were 0.12 to 2.3 eV where the measured activation energy is under 0.09, so a high one doesn't show that the real capture is slow."], "members": [{"member": "(+2/+1)", "note": "It lies on site 1 of Al's 2 kinds (4 O at a mean 1.77 Å in the crystal). Its own record has further notes. HSE06's is over 2.5."}, {"member": "(+1/0)", "note": "It lies on site 1 of Al's 2 kinds (4 O at a mean 1.77 Å in the crystal). Its own record has further notes. HSE06's rests on an extended curve.", "HSE06": 0.06}, {"member": "(0/-1)", "note": "It lies on site 1 of Al's 2 kinds (4 O at a mean 1.77 Å in the crystal). Its own record has further notes. HSE06's is over 2.5."}, {"member": "(-2/-3)", "note": "It lies on site 1 of Al's 2 kinds (4 O at a mean 1.77 Å in the crystal). Its own record has further notes."}]}, {"quantity": "the classical barrier to capturing a hole, in eV, where the level is in the gap and the curves give one under 2.5", "methods_and_checks": ["DFT, in supercells of 120 to 224 sites, with the screened hybrid HSE06, r²SCAN with 1/ε∞ of exact exchange (DD-r²SCAN), the middle-range hybrid HISS and plain r²SCAN. Each has its own band edges and its own curves, along the line between the two charges' minima. A small v is a vacancy. These missed their lab check: half of 16 in HSE06 were 0.12 to 2.3 eV where the measured activation energy is under 0.09, so a high one doesn't show that the real capture is slow."], "members": [{"member": "(+2/+1)", "note": "It lies on site 1 of Al's 2 kinds (4 O at a mean 1.77 Å in the crystal). Its own record has further notes. HSE06's rests on an extended curve.", "DD-r²SCAN": 0.02}, {"member": "(+1/0)", "note": "It lies on site 1 of Al's 2 kinds (4 O at a mean 1.77 Å in the crystal). Its own record has further notes. HSE06's rests on an extended curve."}, {"member": "(0/-1)", "note": "It lies on site 1 of Al's 2 kinds (4 O at a mean 1.77 Å in the crystal). Its own record has further notes. HSE06's, DD-r²SCAN's, HISS's and r²SCAN's rest on an extended curve.", "HSE06": 0.0, "HISS": 0.01, "r²SCAN": 0.05}, {"member": "(-2/-3)", "note": "It lies on site 1 of Al's 2 kinds (4 O at a mean 1.77 Å in the crystal). Its own record has further notes. HSE06's, DD-r²SCAN's, HISS's and r²SCAN's rest on an extended curve."}]}]}